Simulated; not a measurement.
{"formula": "Ba5SrS6", "space_group": "C2/m", "property": "electronic permittivity and Born charges", "method": {"name": "HSE06 perturbation theory, with the ions held, on the structure from r²SCAN+rVV10", "program": "dft", "known_error": "In our tests of HSE06 on 19 crystals without moments, the electronic permittivity was typically 2% from the measured one, and at worst 35% too low."}, "notes": ["The indices and the reflectance, at normal incidence, hold well below the gap and above the vibrations, and the polarisability is by Clausius and Mossotti's relation. A single permittivity is a mean over directions, and the single index and the reflectance follow from the mean electronic permittivity. The principal indices are listed lowest first, and the birefringence is their spread.", "Tensors have x along a and y in the plane of a and b, and a Born tensor is that of the atom at its site's listed position, with a row for each direction of the field. An element's sites are numbered in the structure's order.", "The structure's stability wasn't tested in HSE06.", "The remaining notes are on the crystal's structure and ground state.", "The gap in r²SCAN+rVV10 is typically 20 to 30% too narrow, by our tests."], "values": {"electronic_permittivity": 4.29, "refractive_index": 2.07, "principal_refractive_indices": [2.071, 2.071, 2.071], "birefringence": 0.001, "reflectance_below_the_gap": 0.122, "electronic_polarisability_Å3_per_formula_unit": 47.5, "electronic_permittivity_tensor": [[4.29, 0, 0], [0, 4.29, 0], [0, 0, 4.29]], "born_charges_e": [{"site": "Ba1", "mean": 2.55, "tensor": [[2.56, 0, 0.08], [0, 2.53, 0], [0.08, 0, 2.57]]}, {"site": "Ba2", "mean": 2.55, "tensor": [[2.54, 0, -0.04], [0, 2.55, 0], [-0.04, 0, 2.57]]}, {"site": "Ba3", "mean": 2.57, "tensor": [[2.58, 0, 0], [0, 2.59, 0], [0, 0, 2.53]]}, {"site": "Sr", "mean": 2.37, "tensor": [[2.36, 0, 0], [0, 2.35, 0], [0, 0, 2.4]]}, {"site": "S1", "mean": -2.52, "tensor": [[-2.48, 0, -0.06], [0, -2.57, 0], [-0.06, 0, -2.51]]}, {"site": "S2", "mean": -2.53, "tensor": [[-2.55, -0.05, 0.03], [-0.03, -2.51, -0.05], [0.03, -0.05, -2.53]]}]}, "structure": {"cell": {"a": 7.757, "b": 13.432, "c": 7.753, "beta": 109.51}, "sites": [["Ba", "2a", 0, 0, 0], ["Ba", "4g", 0, 0.3328, 0], ["Ba", "4h", 0, 0.1666, 0.5], ["Sr", "2d", 0, 0.5, 0.5], ["S", "4i", 0.2572, 0, 0.7452], ["S", "8j", 0.2439, 0.3378, 0.7451]], "relaxed_in": "r²SCAN+rVV10", "starting_structure": "a calculated one from the Alexandria database"}, "ground_state": {"method": "r²SCAN+rVV10", "program": "dft", "energy_above_hull_meV_per_atom": 10, "magnetic_order": "none"}, "run_times": {"this_property": ["HSE06 single point (12 atoms, 18 k-points): 18 s on 16 vCPUs (AMD EPYC).", "HSE06 DFPT permittivity and Born charges with their ground state (12 atoms, 18 k-points, further k-points of its own for the field's response): 60 s on 32 vCPUs (AMD EPYC).", "Together these used 37 vCPU-minutes."]}}